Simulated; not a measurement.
{"formula": "Fe2Pd3Pt2", "space_group": "Cmmm", "property": "relaxed structure and formation energy", "method": {"name": "r²SCAN", "program": "our DFT code", "known_error": "On magnetic metals in our tests, it missed measured formation enthalpies by 0.08 eV per atom and volumes by 2% on average. Its competing phases and elements may have used any of our builds. Put on one zero, their energies agreed within 0.13 meV per atom in nine of ten, but about one magnetic run in fifty ended in another state."}, "notes": ["A learned potential took the relaxation's first steps, and DFT finished it. No distortion of lower symmetry was looked for, except any that an order of spins or orbitals brings, so the crystal may be unstable against one.", "The values with spin–orbit coupling rest on a further run, with no atom moved and the spins started along c. All the others leave it out. In our tests on six compounds, our DFT code and VASP differed by 0.01 eV per atom on average in the coupling's effect on the formation energy.", "The hull is built from a list of measured and predicted phases of these elements, in the same method. Most of those were relaxed by a learned potential and then loosely by DFT, which in a few left the potential's cell as it was.", "In our tests the cohesive energies of 22 transition metals missed by 0.4 eV per atom on average, and a compound carries its elements' errors in proportion.", "The states at the Fermi level are averaged over about 0.1 eV.", "A label such as Pd1 counts that element's sites, in the structure's order.", "The formation energy is relative to ferromagnetic bcc Fe, fcc Pd (ferromagnetic in r²SCAN, unlike the real metal; the moments lower that metal by about 10 meV per Pd atom) and fcc Pt.", "Our list of phases has no other structure of this formula, so none was compared.", "r²SCAN puts the magnetic metals Cr, Fe and Co too low in energy beside many of their compounds, so one that has been made can seem unstable, most of all where that element is among its competing phases. In our tests, the formation energies of CoSb, Co₂P, Zr₂Co, HfCo₂, FeGe, FeSi and Cr₃Si lay about 0.1 to 0.2 eV per atom above measured ones, but those of Pt's alloys with Cr or Fe (CrPt₃, FePt, FePt₃ and Fe₃Pt) lay about as far below.", "r²SCAN can give a metal moments that are too large, or that the real one lacks, and can choose the wrong order."], "values": {"formation_energy_eV_per_atom": -0.177, "energy_above_hull_meV_per_atom": 55, "cohesive_energy_eV_per_atom": 4.89, "band_gap_eV": 0.0, "states_at_fermi_level_per_eV_per_atom": 0.63, "unenhanced_sommerfeld_coefficient_mJ_per_K2_per_mol_of_atoms": 1.5, "density_g_per_cm3": 13.37, "volume_Å3_per_atom": 14.57, "magnetic_order": "antiferromagnetic", "kind_of_order_is_decided_in_this_method": true, "net_moment_μB_per_formula_unit": 0.0, "formation_energy_with_spin_orbit_eV_per_atom": -0.164, "band_gap_with_spin_orbit_eV": 0.0, "states_at_fermi_level_with_spin_orbit_per_eV_per_atom": 0.66, "dimensions_of_bonding": 3, "is_polar": false, "nearest_neighbours_Å": {"Fe–Pt": 2.63, "Fe–Pd": 2.64, "Pd–Pd": 2.73}, "neighbours": {"Fe": "4 Pt at 2.63 Å, 4 Pd at 2.64 Å and 4 Fe (2 at 2.73 and 2 at 2.74 Å) [cuboctahedron]", "Pd1": "12 Pd (2 at 2.73, 2 at 2.74 and 8 at 2.81 Å) [cuboctahedron]", "Pd2": "4 Fe at 2.64 Å and 8 Pd (2 at 2.73, 2 at 2.74 and 4 at 2.81 Å) [cuboctahedron]", "Pt": "4 Fe at 2.63 Å and 6 Pt (2 at 2.73, 2 at 2.74 and 2 at 2.76 Å)"}, "shortest_distances_of_other_pairs_Å": {"Pd–Pt": 3.58}, "lowest_mixture_of_other_formulas": [{"formula": "Fe2Pd7", "space_group": "Fmmm", "share_of_atoms": 0.429, "formation_energy_eV_per_atom": -0.157, "structure_is_by_analogy": true}, {"formula": "FePdPt2", "space_group": "P4/mmm", "share_of_atoms": 0.381, "formation_energy_eV_per_atom": -0.261, "structure_is_by_analogy": true}, {"formula": "FePt", "space_group": "P4/mmm", "share_of_atoms": 0.191, "formation_energy_eV_per_atom": -0.341, "structure_is_from": "the Materials Project"}], "energy_above_that_mixture_meV_per_atom": 55}, "structure": {"cell": {"a": 2.726, "b": 27.305, "c": 2.74}, "sites": [["Fe", "4i", 0, 0.1409, 0], ["Pd", "2a", 0, 0, 0], ["Pd", "4j", 0, 0.4251, 0.5], ["Pt", "4j", 0, 0.2939, 0.5]], "relaxed_in": "r²SCAN", "before_relaxation": {"source": "a calculated one from the Alexandria database", "space_group": "Cmmm", "cell": {"a": 2.742, "b": 27.575, "c": 2.746}, "sites": [["Fe", "4i", 0, 0.141, 0], ["Pd", "2a", 0, 0, 0], ["Pd", "4j", 0, 0.4249, 0.5], ["Pt", "4j", 0, 0.2937, 0.5]]}}, "run_times": {"relaxation_and_ground_state": ["The learned potential PET-OMat, first guess at the structure, which DFT may not use (7 atoms): 8 s on 4 vCPUs (Intel Xeon).", "Our DFT code, r²SCAN single point, 6 runs (7 atoms): from 11 s (140 k-points, spin-polarised) to 31 s (585 k-points, spin-polarised, light settings) on 4 vCPUs (AMD EPYC), summing to 2.2 min.", "Our DFT code, r²SCAN single point, 14 runs (spin-polarised): from 7 s (7 atoms, 800 k-points, light settings) to 49 s (28 atoms, 160 k-points, light settings) on 16 vCPUs, summing to 4.8 min.", "Our DFT code, r²SCAN relaxation, 4 runs (spin-polarised): from 19 s (14 atoms, 180 k-points, 4 steps) to 37 s (14 atoms, 450 k-points, 4 steps) on 16 vCPUs (AMD EPYC), summing to 1.9 min.", "Our DFT code, r²SCAN single point with band energies (14 atoms, 450 k-points, bands at 234 k-points, spin-polarised): 58 s on 16 vCPUs (AMD EPYC).", "Our DFT code, r²SCAN single point with density of states (14 atoms, 126 k-points, 1,008-point k-mesh for the density of states, spin-polarised): 30 s on 16 vCPUs (AMD EPYC).", "Our DFT code, r²SCAN+SOC single point with density of states (14 atoms, 126 k-points, 1,008-point k-mesh for the density of states): 3.1 min on 16 vCPUs (Intel Xeon).", "Together these used 3.2 vCPU-hours."]}}